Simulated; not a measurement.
{"formula": "TiBr2F", "space_group": "Immm", "property": "relaxed structure and formation energy", "method": {"name": "r²SCAN+U+rVV10 (U = 1.4 eV on Ti)", "program": "dft", "known_error": "On oxides and halides with a U in our tests, it missed measured formation enthalpies by 0.03 eV per atom and volumes by 2% on average. Its competing phases and elements may have used any of our builds. Put on one zero, their energies agreed within 0.13 meV per atom in nine of ten, but about one magnetic run in fifty ended in another state."}, "notes": ["A learned potential took the relaxation's first steps, and DFT finished it. No distortion of lower symmetry was looked for, except any that an order of spins or orbitals brings, so the crystal may be unstable against one.", "The hull is built from a list of measured and predicted phases of these elements, in the same method. Most of those were relaxed by a learned potential and then loosely by DFT, which in a few left the potential's cell as it was.", "The energies of the metals with a U, and of O₂, F₂ and Cl₂, each have a shift that is fitted to measured formation enthalpies.", "In our tests on fluorides of Cr and Co, the method favoured the metal's higher valence by about 0.2 eV per metal atom, which bears on the energy above the hull.", "The formation energy is relative to Ti's fitted energy, solid Br₂ and F₂'s fitted energy.", "Its gap is called direct or indirect in the zone of the magnetic cell, which is twice as large as the crystal's primitive cell and folds its bands.", "In our tests on five chlorides and bromides, the gap in r²SCAN with a U was up to 1.5 eV too narrow. We have tested no fluoride, whose gap may be several eV too narrow.", "r²SCAN+U+rVV10 can choose the wrong magnetic order, or give one to a crystal that really has none.", "A U can give moments to a compound with one d electron that really has none, as it does the metal SrVO₃, and VO₂, whose ions really pair."], "caution": "Some of these results are doubtful; see the notes after them.", "structure": {"cell": {"a": 3.702, "b": 3.902, "c": 12.842}, "sites": [["Ti", "2a", 0, 0, 0], ["Br", "4j", 0.5, 0, 0.1413], ["F", "2d", 0.5, 0, 0.5]], "relaxed_in": "r²SCAN+U+rVV10 (U = 1.4 eV on Ti)", "before_relaxation": {"source": "a calculated one, made by putting other elements into a structure from the Materials Project or the Crystallography Open Database and relaxing it with the learned potential PET-OMat", "space_group": "Immm", "cell": {"a": 3.634, "b": 3.955, "c": 14.302}, "sites": [["Ti", "2a", 0, 0, 0], ["Br", "4j", 0.5, 0, 0.1287], ["F", "2d", 0.5, 0, 0.5]]}}, "values": {"formation_energy_eV_per_atom": -2.224, "energy_above_hull_meV_per_atom": 0, "band_gap_eV": 1.61, "gap_is_direct": false, "least_direct_gap_eV": 1.68, "density_g_per_cm3": 4.06, "volume_Å3_per_atom": 23.19, "magnetic_order": "antiferromagnetic", "kind_of_order_is_decided_in_this_method": true, "net_moment_μB_per_formula_unit": 0.0, "dimensions_of_bonding": 2, "is_polar": false, "nearest_neighbours_Å": {"Ti–F": 1.95, "Ti–Br": 2.59}, "neighbours": {"Ti": "2 F at 1.95 Å (180° apart) and 4 Br at 2.59 Å [TiF₂Br₄ octahedron]", "Br": "2 Ti at 2.59 Å (91° apart)", "F": "2 Ti at 1.95 Å (180° apart)"}, "shortest_distances_of_other_pairs_Å": {"Ti–Ti": 3.7}, "lowest_mixture_of_other_formulas": [{"formula": "TiBr3", "space_group": "P-1", "share_of_atoms": 0.667, "formation_energy_eV_per_atom": -1.432, "structure_is_from": "the Materials Project"}, {"formula": "TiF3", "space_group": "C2/c", "share_of_atoms": 0.333, "formation_energy_eV_per_atom": -3.678, "structure_is_from": "the Materials Project"}], "energy_above_that_mixture_meV_per_atom": -43}, "notes_on_the_results": {"notes": ["Through its 4 Br and 2 F, Ti shares edges with 2 Ti, and corners with 2 Ti (Ti–F–Ti 180°).", "The strongest bonds, judged by their lengths, form layers, and the shortest contact between those is Br–Br at 3.88 Å.", "Learned potentials relaxed some other structures of this formula and put them higher, and DFT didn't calculate them, so one may still be lower. The nearest is in space group P4_2/mmc, and is estimated to lie about 40 meV per atom higher.", "The relaxed crystal is itself among the listed phases, one from our own calculations.", "Occupations of the d shells' natural orbitals, out of 1 for each spin, with U = 1.4 eV on Ti: Ti, majority 0.99, 0.25, 0.21, 0.11, 0.10 and minority 0.24, 0.19, 0.09 × 2, 0.06.", "The electrons with a U may settle in several states, and this is the lowest that a search found in this cell."]}, "run_times": {"relaxation_and_ground_state": ["r²SCAN+U+rVV10 single point, 17 runs: from 4 s (4 atoms, 100 k-points, spin-polarised) to 12 s (8 atoms, 100 k-points, spin-polarised, light settings) on 4 vCPUs (AMD EPYC), summing to 1.9 min.", "r²SCAN+U+rVV10 single point, 3 runs (spin-polarised, light settings): from 6 s (16 atoms, 36 k-points) to 8 s (8 atoms, 120 k-points) on 16 vCPUs (AMD EPYC), summing to 21 s.", "r²SCAN+U+rVV10 search for the lowest filling of the orbitals, 2 runs (spin-polarised, light settings): 6 s (8 atoms, 16 k-points) and 21 s (4 atoms, 40 k-points) on 4 vCPUs (AMD EPYC).", "r²SCAN+U+rVV10 relaxation, 2 runs (4 atoms, spin-polarised): 10 s (120 k-points, 2 steps) and 16 s (100 k-points, 8 steps) on 4 vCPUs (AMD EPYC).", "r²SCAN+U+rVV10 relaxation, 6 runs (spin-polarised): from 6 s (8 atoms, 60 k-points, 2 steps) to 13 s (8 atoms, 60 k-points, 7 steps) on 16 vCPUs (AMD EPYC), summing to 54 s.", "r²SCAN+U+rVV10 single point with band energies, 3 runs (8 atoms, 240 k-points, spin-polarised): from 7 s (bands at 22 k-points) to 11 s (bands at 102 k-points) on 16 vCPUs (AMD EPYC), summing to 28 s.", "Together these used 39 vCPU-minutes."]}}